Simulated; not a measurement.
{"formula": "Tl2PuO2Cl4", "space_group": "C2/m", "property": "magnetic ground state among collinear orders", "method": {"name": "r²SCAN+U (U = 1 eV on Pu)", "program": "dft", "known_error": "Our tests don't give its error for the magnetic order of a compound of Np or Pu, and it can choose the wrong order, or give one to a crystal that really has none."}, "notes": ["The moments are spins alone, and a site's is that within a sphere whose radius is about 0.4 of its atom's shortest bond.", "The values with spin–orbit coupling rest on a further run, with no atom moved and the spins started along c. All the others leave it out. A small change in an actinide's spin doesn't show that the coupling matters little.", "The moments on plutonium are the spins alone, without the orbital moment, which opposes the spin and is usually as large or larger. The real moments on plutonium, and their order, may be quite different, or they may vanish."], "caution": "Some of these results are doubtful; see the notes after them.", "structure": {"cell": {"a": 11.384, "b": 7.572, "c": 5.443, "beta": 88.26}, "sites": [["Tl", "4i", 0.348, 0, 0.27], ["Pu", "2a", 0, 0, 0], ["O", "4i", 0.111, 0, 0.7755], ["Cl", "8j", 0.1179, 0.2564, 0.2294]], "relaxed_in": "r²SCAN+U (U = 1 eV on Pu)", "starting_structure": "a calculated one, made by putting other elements into a structure from the Materials Project or the Crystallography Open Database and relaxing it with the learned potential PET-OMat"}, "values": {"magnetic_order": "ferromagnetic", "kind_of_order_is_decided_in_this_method": false, "net_moment_μB_per_formula_unit": 2.0, "magnetisation_T": 0.099, "site_moments_μB": {"Pu": 1.63, "O": -0.11}, "with_spin_orbit": {"sizes_of_spin_moments_μB": {"Pu": 1.5}, "net_spin_moment_μB_per_formula_unit": 1.87}, "without_it_on_the_same_k_points": {"sizes_of_spin_moments_μB": {"Pu": 1.63}, "net_spin_moment_μB_per_formula_unit": 2.0}, "list_of_orders": [{"order": "spins opposed in none of the Pu–Pu pairs at 5.44 Å and all at 6.84 Å", "energy_meV_per_magnetic_atom": 0.0}, {"order": "parallel spins", "energy_meV_per_magnetic_atom": 0}, {"order": "spins opposed in none of the Pu–Pu pairs at 5.44 Å and half at 6.84 Å", "energy_meV_per_magnetic_atom": 0.0}, {"order": "spins opposed in all of the Pu–Pu pairs at 5.44 Å and half at 6.84 Å", "energy_meV_per_magnetic_atom": 0.2}]}, "ground_state": {"method": "r²SCAN+U", "program": "dft", "energy_above_hull_meV_per_atom": 106}, "notes_on_the_results": {"notes": ["By their coarse meshes of k-points, the list's energies can be several meV off.", "The lowest orders that were compared lie within 1 meV per magnetic atom of each other, so in this method the crystal would order only below about 10 K, if at all, unless other pairs of spins couple more strongly.", "The magnetic order is undecided, since the lowest states are too close to rank with confidence. One of them has opposed spins and no net moment, and the values are for another.", "This is the lowest state found from 11 collinear starts. The list's distances and energies, per Pu, are from rougher runs with fewer k-points, on the structure relaxed from parallel spins. With the full k-points, and relaxed only where that promised a gain, the best other state lies 0.1 meV per Pu higher. The list leaves out further states, from +0.2 up.", "The electrons with a U may settle in several states, and this is the lowest that a search found in this cell."]}}